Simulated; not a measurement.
{"formula": "Cu2ZnSiS4", "space_group": "I-42m", "property": "Seebeck coefficient against doping and temperature", "of": {"carriers": "electrons"}, "method": {"name": "Boltzmann equation at a constant relaxation time, on HSE06's bands with spin–orbit coupling, as our own script fitted them to its levels and r²SCAN's", "program": "The DFT code and BoltzTraP2 26.3.1", "known_error": "In our only tests with gaps over 1 eV in r²SCAN, on three oxides and TiCoSb, whose gaps reach 2.2 eV, it fell short of all 14 measured coefficients, typically by a third."}, "notes": ["BoltzTraP2 interpolated the bands from 139 k-points that symmetry leaves distinct, and misses further points near the edges by about 1 meV.", "Each mass is that of one parabolic band with as many electrons and the same conductivity or Seebeck coefficient.", "The values without an axis are for grains of all orientations side by side.", "While one sign of carrier conducts, the coefficient depends on how the relaxation time changes with energy, and not on its length. The second set of values has scattering in proportion to the density of states, which in doped crystals missed measurements by more, nearly always falling short, and sometimes had the wrong sign.", "Doping only moves the Fermi level in the static crystal's bands, which is crude at 10²¹ per cm³. Phonon drag and polarons are left out, and whether the crystal can be so doped or so heated isn't calculated.", "The remaining notes are on the crystal's structure and ground state.", "r²SCAN puts Cu's and Ag's filled d levels too high, so such a compound's gap is typically 0.6 to 1.1 eV too narrow, and can close."], "caution": "Some of these results are doubtful; see the notes after them.", "values": {"net_doping_per_cm3": [1e+18, 1e+19, 1e+20, 1e+21], "seebeck_coefficient_microvolt_per_K": {"300 K": [-315, -137, -41, null], "600 K": [-409, -220, -96, null], "900 K": [-488, -297, -161, null]}, "seebeck_coefficient_with_scattering_by_density_of_states_microvolt_per_K": {"300 K": [-264, -97, -2, null], "600 K": [-350, -162, -15, null], "900 K": [-403, -209, -44, null]}, "seebeck_coefficient_by_axis_microvolt_per_K": {"a": {"300 K": [-315, -137, -40, null], "600 K": [-409, -220, -98, null], "900 K": [-490, -300, -167, null]}, "c": {"300 K": [-315, -138, -41, null], "600 K": [-409, -220, -91, null], "900 K": [-481, -289, -144, null]}}, "conductivity_over_relaxation_time_1e18_per_ohm_m_s": {"300 K": [0.11, 1.1, 8.3, null], "600 K": [0.1, 0.98, 7.9, null], "900 K": [0.09, 0.88, 7.3, null]}, "conductivity_over_relaxation_time_by_axis_1e18_per_ohm_m_s": {"a": {"300 K": [0.12, 1.1, 8.9, null], "600 K": [0.11, 1.1, 8.6, null], "900 K": [0.097, 0.95, 8.1, null]}, "c": {"300 K": [0.091, 0.89, 7.0, null], "600 K": [0.085, 0.82, 6.6, null], "900 K": [0.074, 0.73, 5.9, null]}}, "fermi_level_above_the_conduction_band_bottom_eV": {"300 K": [-0.03, 0.06, 0.27, null], "600 K": [-0.11, 0.02, 0.25, null], "900 K": [-0.23, -0.04, 0.2, null]}, "conductivity_mass_in_electron_masses": {"300 K": [0.26, 0.27, 0.34, null], "600 K": [0.28, 0.29, 0.36, null], "900 K": [0.31, 0.32, 0.38, null]}, "seebeck_mass_in_electron_masses": {"300 K": [0.25, 0.25, 0.29, null], "600 K": [0.26, 0.26, 0.37, null], "900 K": [0.32, 0.33, 0.49, null]}, "highest_power_factor_over_relaxation_time_1e10_W_per_m_K2_s": {"300 K": 6.1, "600 K": 28, "900 K": 65}, "doping_at_that_power_factor_per_cm3": {"300 K": 6e+20, "600 K": 7e+20, "900 K": 8e+20}, "seebeck_coefficient_at_that_power_factor_microvolt_per_K": {"300 K": -43, "600 K": -88, "900 K": -123}, "with_a_coefficient_of_at_least_100_microvolt_per_K": {"highest_power_factor_over_relaxation_time_1e10_W_per_m_K2_s": {"300 K": 2.0, "600 K": 6.8}, "doping_at_that_power_factor_per_cm3": {"300 K": 1e+19, "600 K": 8e+19}, "seebeck_coefficient_at_that_power_factor_microvolt_per_K": {"300 K": -135, "600 K": -100}}, "gap_of_these_bands_eV": 2.54}, "structure": {"cell": {"a": 5.225, "c": 10.486}, "sites": [["Cu", "4d", 0, 0.5, 0.25], ["Zn", "2a", 0, 0, 0], ["Si", "2b", 0, 0, 0.5], ["S", "8i", 0.2333, 0.2333, 0.3772]], "relaxed_in": "r²SCAN", "starting_structure": "a calculated one from the Alexandria database"}, "ground_state": {"method": "r²SCAN", "program": "dft", "energy_above_hull_meV_per_atom": 0, "magnetic_order": "none"}, "notes_on_the_results": {"notes": ["The bands are r²SCAN's, corrected by a fit to HSE06's own levels at 54 k-points. Near the edges the fit misses a point that is left out of it by about 2 meV, on average.", "The bands have a gap of 2.54 eV, against a gap of 1.63 eV in r²SCAN with spin–orbit coupling.", "Within 0.3 eV of their bottom, the conduction bands have minima at Γ (one valley).", "A null Seebeck coefficient at one doping is where the Fermi level would lie over 0.5 eV beyond the gap, which wasn't calculated.", "The highest power factor is sought among the dopings of 10¹⁷ to 10²¹ per cm³ that give the coefficient the carriers' own sign, and leave the Fermi level within 0.5 eV of the gap. At 300, 600 and 900 K it is still rising at one of those limits. At 300 and 600 K its coefficient is under 100 μV/K in size, so the carriers' own conduction of heat would leave a poor thermoelectric."]}, "run_times": {"this_property": ["r²SCAN+SOC single point with band energies, 3 runs (8 atoms, 75 k-points): from 11 s (bands at 30 k-points) to 16 s (bands at 101 k-points) on 16 vCPUs (AMD EPYC), summing to 40 s.", "r²SCAN+SOC single point with band energies, 3 runs (8 atoms, 75 k-points): from 12 s (bands at 5 k-points) to 18 s (bands at 8 k-points) on 4 vCPUs (AMD EPYC), summing to 47 s.", "Gaussian-process model of a hybrid's correction to the bands, 3 runs: 1 to 2 s each on 4 vCPUs (AMD EPYC), summing to 5 s.", "HSE06+SOC single point with band energies, 2 runs (8 atoms, 32 k-points, light settings): 82 s (bands at 20 k-points) and 1.8 min (bands at 26 k-points) on 16 vCPUs (AMD EPYC).", "BoltzTraP2, band interpolation and Boltzmann transport (8 atoms, 14 bands, 139 irreducible k-points): 8 s on 4 vCPUs (AMD EPYC).", "BoltzTraP2, band interpolation and search for valleys (8 atoms, 14 bands, 139 irreducible k-points): 3 s on 4 vCPUs (AMD EPYC).", "Together these used 65 vCPU-minutes."]}}